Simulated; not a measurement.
{"formula": "Pd5Cu5B2", "space_group": "F-43m", "property": "optical response and colour of a metal", "method": {"name": "r²SCAN", "program": "dft", "known_error": "In our tests on 21 metals, its reflectance near 633 nm missed the measured one by 4 percentage points in the median, but by 19 to 28 in copper, TiN and AuAl₂, and in an earlier test by 38 in VN."}, "notes": ["The spectrum is that of independent particles, without local fields or spin–orbit coupling. The free electrons' damping isn't calculated, but taken as 0.1 eV. The transitions between bands are smeared by 0.1 eV, and their lifetimes, which would smooth peaks and dips, are left out.", "A reflectance is a flat surface's at normal incidence, and the colour is that of its mirror reflection in daylight. They and ε are means over polarisations. The film is free-standing and has that mean ε, and the sunlight is AM1.5G. The sphere is far smaller than the wavelength, and a value for a range is a mean over photon energy.", "r²SCAN puts the filled d bands of Cu too high, so any transitions from them begin too low, in a true metal by some tenths of an eV.", "The lowest plasmon is taken as the first energy at which ε₁ rises through zero with an ε₂ under 2, or under 5 if that zero is sharp."], "values": {"unscreened_plasma_energy_of_free_electrons_eV": 3.15, "lowest_plasmon_eV": null, "interband_onset_eV": null, "reflectance_percent": {"450 nm": 56, "550 nm": 59, "633 nm": 63, "650 nm": 63}, "permittivity_at_633_nm": {"ε1": -8.2, "ε2": 21}, "interband_ε2": {"0.5 eV": 107, "0.75 eV": 39, "1 eV": 43, "1.25 eV": 38, "1.5 eV": 36, "2 eV": 20, "3 eV": 13, "5 eV": 5.6}, "plasmonic_quality_−ε1/ε2_at_633_nm": 0.39, "colour_CIELAB": {"L*": 81, "a*": 2, "b*": 3, "C*": 4}, "sunlight_absorbed_by_an_opaque_piece_percent": 36, "daylight_through_a_10_nm_film_percent": 24, "absorption_of_a_small_sphere_in_water_um2_per_um3": {"400 to 700 nm": 16, "700 to 1350 nm": 4.1}, "mean_interband_ε2_from_800_to_2500_nm": 45}, "structure": {"cell": {"a": 10.517}, "sites": [["Pd", "16e", 0.1549, 0.1549, 0.1549], ["Pd", "24f", 0.3055, 0, 0], ["Cu", "16e", 0.9167, 0.9167, 0.9167], ["Cu", "24g", 0.5763, 0.25, 0.25], ["B", "16e", 0.362, 0.362, 0.362]], "relaxed_in": "r²SCAN", "starting_structure": "a measured one from the Crystallography Open Database"}, "ground_state": {"method": "r²SCAN", "program": "dft", "energy_above_hull_meV_per_atom": 27, "magnetic_order": "none"}, "notes_on_the_results": {"notes": ["The DFT code found the electrons' ground state again for the spectrum, with its own PAW datasets, at the structure that an earlier build had relaxed. The spectrum's ε₁ includes, at each photon energy, the part from the empty bands above those that are summed, and from the atoms' cores where their datasets allow that.", "The mean ε₁ first rises through zero at 7.89 eV, but with an ε₂ of 3.3 that is too damped to count as a plasmon. With such a loss a zero counts only if its width is under a fifth of its energy, and this one's width is 5.30 eV. The mean ε has no plasmon up to 24 eV.", "The mean ε₂ of the transitions between bands is already over 1 at 0.3 eV, the lowest energy that is looked at, so no onset is given.", "The absorption of a small sphere of it in water has no strong, clear peak between 0.5 and 5 eV, but rises to 77 μm² per μm³ by 5 eV. The sphere's plasmon needs ε₁ near −3.5 and a small ε₂."]}, "run_times": {"this_property": ["r²SCAN single point with independent-particle optics (24 atoms, 6×6×6 k-mesh, 147 empty bands, k·p interpolation between the k-points): 1.7 min on 16 vCPUs (Intel Xeon)."]}}